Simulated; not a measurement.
{"material": "Fm-3m TiC(100) on Cmc2₁ MoP₂(010)", "family": "joints between two conductors", "design": {"substrate": "MoP2", "film": "TiC", "fit": 1}, "method": "One abrupt interface between two stoichiometric slabs in vacuum, at 0 K, with the film strained to the substrate. Indices are on the axes of each space group's standard setting. Each crystal was relaxed beforehand in r²SCAN+rVV10 in VASP. The learned potential PET-MAD ranked its faces and endings, and with D3 chose the arrangement, and but for magnetic metals and some other magnets set the film's thinning and inner displacements and each slab's far face, which DFT holds as they are. r²SCAN+rVV10 in our DFT code (PAW, 480 eV, dipole correction) relaxed up to 6 Å on each side of the interface, and the same atoms of each slab alone, for up to three pairs of endings. The values are those of the pair with the highest work of separation less the cost of its two cuts, which is the potential's less what the bare slabs gain in DFT.", "check_against_measurements": {"summary": "The works were compared with published values for 30 pairs. The 6 pairs of solid elements, whose values rest on estimated surface energies, were 0.27 J/m² off (root mean square), but the 24 of a metal on a carbide, nitride or boride, mostly measured as liquid drops and then raised by 28% (the median by which the solid metals' calculated surface energies exceed their liquids' measured surface tensions), were 1.3 J/m² too high on average, and their differences hardly beat predicting none (1.15 against 1.26 J/m²). The work functions of 41 faces, nearly all of elements, were 0.31 eV off, and 0.11 eV too low on average. Works between other compounds, and the distance, are unchecked. About a fifth of the library was added after this comparison: most of its magnets, ordered alloys and semimetals, every crystal of over 24 atoms, and those with Pr, Nd or a noble gas.", "properties": {"work of separation": {"bar": "missed, with an error in a change of 1.18 J/m², against a bar of 0.45 and 1.44 for predicting no change", "least_change_taken_as_resolved": "1.45 J/m²"}, "contact potential": {"bar": "missed, with an error in a change of 0.41 eV, against a bar of 0.30 and 0.82 for predicting no change", "least_change_taken_as_resolved": "0.45 eV"}}}, "warnings": ["Nothing tests how far the two crystals would react in time, or whether this interface could be grown. Other faces, endings or oxygen contents can give very different values."], "substrate": {"formula": "MoP2", "space_group": "Cmc2_1", "lattice_lengths_A": [3.156, 11.183, 4.99], "face": "(010)", "cells_in_the_ending": 1, "outer_planes_before_relaxing": "P, MoP at 1.3 Å", "on_the_relaxed_bare_face": "each element's outermost atom lies at a depth of 0.0 Å for P and 1.3 Å for Mo", "bare_work_function_eV": 4.92}, "film": {"formula": "TiC", "space_group": "Fm-3m", "lattice_lengths_A": [4.326, 4.326, 4.326], "face": "(100)", "cells_in_the_ending": 1, "outer_planes_before_relaxing": "TiC, TiC at 2.2 Å", "on_the_relaxed_bare_face": "each element's outermost atom lies at a depth of 0.0 Å for C and 0.1 Å for Ti", "note": "The lattice lengths are the unstrained crystal's, and the bare levels the strained film's.", "bare_work_function_eV": 4.58}, "fit": "5 cells of TiC(100) on 3 of MoP₂(010), with [011] along [100], in 47.2 Å² and 114 atoms; the film is strained by +3.2% and −2.1% in the plane and −0.1% along its normal", "values": {"work_of_separation_J_per_m2": 1.67, "shortest_distance_across_A": 1.77, "contact_potential_eV": -0.35}, "standard_errors": {}, "definitions": {"work_of_separation_J_per_m2": "The energy to part the interface into two relaxed slabs, with the film still strained.", "shortest_distance_across_A": "The shortest distance between an atom of the substrate and one of the film.", "contact_potential_eV": "The film's work function less the substrate's, on the bare faces that join."}, "search": ["the learned potential PET-MAD, with D3's dispersion, relaxed 32 placings, and has a work of separation of 2.24 J/m² for this one", "MoP₂ ends, before relaxing and in one cell of its face, in P, MoP at 1.3 Å", "TiC ends, before relaxing and in one cell of its face, in TiC, TiC at 2.2 Å"], "other_endings": [], "bonding": "shortest distance across 1.77 Å (C–P, the film's atom first); contacts within 1.17 times their covalent radii and 0.7 Å of both atoms' shortest: C–P 6.4 per nm² at 1.77–1.85 Å, Ti–P 4.2 per nm² at 2.54 Å, Ti–Mo 8.5 per nm² at 3.15–3.46 Å", "structure": {"cell_A": [[3.156, 0.0, 0.0], [0.0, 14.97, 0.0], [0.0, 0.0, 43.2]], "symbols": "P Mo P P Mo P P Mo P P Mo P P Mo P P Mo P P Mo P P Mo P P Mo P P Mo P P Mo P P Mo P P Mo P P Mo P P Mo P P Mo P P Mo P P Mo P Ti C Ti C Ti C Ti C Ti C Ti C Ti C Ti C Ti C Ti C Ti C Ti C Ti C Ti C Ti C Ti C Ti C Ti C Ti C Ti C Ti C Ti C Ti C Ti C Ti C Ti C Ti C Ti C Ti C Ti C", "substrate_atoms": 54, "positions_from_the_learned_potential_A": [[1.57, 3.59, 7.52], [3.15, 4.97, 8.87], [1.57, 1.91, 8.92], [1.57, 4.4, 10.6], [3.15, 2.49, 10.83], [1.57, 1.01, 12.04], [0.0, 3.48, 13.13], [1.58, 4.99, 14.33], [0.0, 1.9, 14.6], [3.16, 4.4, 16.15], [1.58, 2.49, 16.42], [0.0, 0.98, 17.61], [1.58, 3.53, 18.65], [0.0, 5.01, 19.87], [1.58, 1.85, 19.99], [1.58, 4.31, 21.64], [3.15, 2.52, 21.68], [1.57, 1.4, 23.11], [1.57, 8.58, 7.52], [3.15, 9.96, 8.87], [1.57, 6.9, 8.92], [1.57, 9.39, 10.6], [3.15, 7.48, 10.83], [1.57, 6.0, 12.04], [0.0, 8.47, 13.13], [1.58, 9.98, 14.33], [0.0, 6.89, 14.6], [3.16, 9.39, 16.15], [1.58, 7.48, 16.42], [0.0, 5.97, 17.61], [1.58, 8.48, 18.74], [0.0, 9.96, 19.96], [1.58, 6.9, 20.22], [1.58, 9.3, 21.82], [0.0, 7.4, 22.01], [1.58, 5.8, 23.15], [1.57, 13.57, 7.52], [3.15, 14.95, 8.87], [1.57, 11.89, 8.92], [1.57, 14.38, 10.6], [3.15, 12.47, 10.83], [1.57, 10.99, 12.04], [0.0, 13.46, 13.13], [1.58, 14.97, 14.33], [0.0, 11.88, 14.6], [3.16, 14.38, 16.15], [1.58, 12.48, 16.42], [0.0, 10.96, 17.61], [1.58, 13.46, 18.72], [0.0, 14.96, 19.93], [1.58, 11.87, 20.17], [1.58, 14.4, 21.83], [0.0, 12.52, 21.9], [1.58, 11.1, 23.13], [1.58, 4.72, 35.59], [3.15, 6.21, 35.68], [3.15, 6.21, 33.5], [1.57, 4.71, 33.52], [1.58, 4.72, 31.36], [3.15, 6.21, 31.37], [3.15, 6.2, 29.22], [1.58, 4.7, 29.18], [1.58, 4.74, 27.05], [3.15, 6.21, 27.08], [3.15, 6.31, 25.05], [1.58, 4.79, 24.69], [1.58, 1.72, 35.59], [3.15, 3.22, 35.68], [3.15, 3.22, 33.5], [1.57, 1.72, 33.52], [1.58, 1.72, 31.36], [3.15, 3.22, 31.37], [3.15, 3.22, 29.2], [1.58, 1.73, 29.18], [1.58, 1.73, 27.03], [3.15, 3.23, 26.93], [0.0, 3.23, 24.86], [1.58, 1.67, 24.86], [1.58, 13.7, 35.59], [3.15, 0.22, 35.68], [3.15, 0.23, 33.5], [1.57, 13.7, 33.52], [1.58, 13.7, 31.36], [3.15, 0.22, 31.37], [3.15, 0.24, 29.22], [1.58, 13.7, 29.22], [1.57, 13.68, 27.12], [3.15, 0.23, 27.06], [3.15, 0.1, 25.05], [1.58, 13.67, 24.96], [1.58, 10.7, 35.59], [3.15, 12.2, 35.68], [3.15, 12.2, 33.5], [1.57, 10.7, 33.52], [1.58, 10.71, 31.36], [3.15, 12.2, 31.37], [3.15, 12.2, 29.23], [1.58, 10.7, 29.21], [1.58, 10.71, 27.09], [3.15, 12.18, 27.08], [3.15, 12.25, 25.02], [1.58, 10.7, 24.85], [1.58, 7.71, 35.59], [3.15, 9.21, 35.68], [3.15, 9.21, 33.5], [1.57, 7.71, 33.52], [1.58, 7.71, 31.36], [3.15, 9.2, 31.37], [3.15, 9.21, 29.23], [1.58, 7.71, 29.21], [1.57, 7.71, 27.12], [3.15, 9.22, 27.05], [3.15, 9.15, 25.02], [1.57, 7.76, 24.91]], "relaxed_positions_A": [[1.57, 3.59, 7.52], [3.15, 4.97, 8.87], [1.57, 1.91, 8.92], [1.57, 4.4, 10.6], [3.15, 2.49, 10.83], [1.57, 1.01, 12.04], [0.0, 3.48, 13.13], [1.58, 4.99, 14.33], [0.0, 1.9, 14.6], [3.16, 4.4, 16.15], [1.58, 2.49, 16.42], [0.0, 0.98, 17.61], [1.58, 3.51, 18.67], [-0.0, 5.01, 19.9], [1.58, 1.85, 20.03], [1.58, 4.33, 21.68], [3.15, 2.53, 21.73], [1.58, 1.38, 23.13], [1.57, 8.58, 7.52], [3.15, 9.96, 8.87], [1.57, 6.9, 8.92], [1.57, 9.39, 10.6], [3.15, 7.48, 10.83], [1.57, 6.0, 12.04], [0.0, 8.47, 13.13], [1.58, 9.98, 14.33], [0.0, 6.89, 14.6], [3.16, 9.39, 16.15], [1.58, 7.48, 16.42], [0.0, 5.97, 17.61], [1.58, 8.47, 18.74], [-0.0, 9.95, 19.96], [1.58, 6.91, 20.24], [1.58, 9.33, 21.82], [-0.0, 7.42, 22.08], [1.58, 5.82, 23.17], [1.57, 13.57, 7.52], [3.15, 14.95, 8.87], [1.57, 11.89, 8.92], [1.57, 14.38, 10.6], [3.15, 12.47, 10.83], [1.57, 10.99, 12.04], [0.0, 13.46, 13.13], [1.58, 14.97, 14.33], [0.0, 11.88, 14.6], [3.16, 14.38, 16.15], [1.58, 12.48, 16.42], [0.0, 10.96, 17.61], [1.58, 13.46, 18.72], [-0.0, 14.94, 19.95], [1.58, 11.86, 20.16], [1.58, 14.42, 21.85], [-0.0, 12.51, 21.91], [1.58, 11.1, 23.13], [1.58, 4.76, 35.63], [3.15, 6.26, 35.72], [3.15, 6.26, 33.54], [1.57, 4.76, 33.56], [1.58, 4.77, 31.4], [3.15, 6.26, 31.41], [3.15, 6.25, 29.26], [1.58, 4.76, 29.22], [1.58, 4.78, 27.1], [3.15, 6.27, 27.11], [3.15, 6.35, 25.08], [1.58, 4.84, 24.74], [1.58, 1.77, 35.63], [3.15, 3.27, 35.72], [3.15, 3.27, 33.54], [1.57, 1.77, 33.56], [1.58, 1.77, 31.4], [3.15, 3.26, 31.41], [3.15, 3.27, 29.24], [1.58, 1.78, 29.22], [1.58, 1.77, 27.09], [3.15, 3.28, 26.98], [-0.0, 3.26, 24.9], [1.58, 1.72, 24.88], [1.58, 13.75, 35.63], [3.15, 0.27, 35.72], [3.15, 0.27, 33.54], [1.57, 13.74, 33.56], [1.58, 13.75, 31.4], [3.15, 0.27, 31.41], [3.15, 0.28, 29.26], [1.58, 13.75, 29.26], [1.58, 13.73, 27.18], [3.15, 0.27, 27.1], [3.15, 0.17, 25.1], [1.58, 13.73, 25.01], [1.58, 10.75, 35.63], [3.15, 12.25, 35.72], [3.15, 12.25, 33.54], [1.57, 10.75, 33.56], [1.58, 10.75, 31.4], [3.15, 12.25, 31.41], [3.15, 12.24, 29.28], [1.58, 10.75, 29.25], [1.58, 10.76, 27.14], [3.15, 12.23, 27.1], [3.15, 12.29, 25.05], [1.58, 10.74, 24.86], [1.58, 7.76, 35.63], [3.15, 9.25, 35.72], [3.15, 9.26, 33.54], [1.57, 7.76, 33.56], [1.58, 7.76, 31.4], [3.15, 9.25, 31.41], [3.15, 9.26, 29.27], [1.58, 7.76, 29.25], [1.58, 7.77, 27.17], [3.15, 9.26, 27.08], [3.15, 9.22, 25.04], [1.58, 7.8, 24.93]], "largest_force_eV_per_A": 0.031}, "run_times": ["structure search with the learned potential PET-MAD and D3 (114 atoms): 145 s on 16 vCPUs (AMD EPYC).", "r²SCAN+rVV10 relaxation of a slab in our DFT code, 3 runs (54 to 114 atoms): 31 to 271 s each on 16 vCPUs (AMD EPYC, Intel Xeon).", "r²SCAN+rVV10 single point of a slab in our DFT code, 3 runs (54 to 114 atoms): 16 to 138 s each on 16 vCPUs (AMD EPYC)."]}